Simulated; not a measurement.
{"formula": "CaAg2SiSe4", "space_group": "I222", "property": "point defect", "of": {"defect": "P on Si's site"}, "method": {"name": "HSE06 supercell at one k-point, with the atoms held where r²SCAN+rVV10 left them after a search in PBEsol, and corrected for its size", "program": "VASP 6.6.1, with our DFT code for the band gap and the permittivities, our DFT code for the step to the valence-band top, and pydefect 0.10.1 for the correction", "known_error": "Twenty donors' levels were 0.13 eV from measured ones on average, but the eight deeper than 0.1 eV were 0.3 off and the worst 1.2. Any check of this hybrid's levels against measurement, here or in the notes, used r²SCAN's step from the supercell's highest filled level to the valence-band top. None was repeated with the hybrid's own step, which is used here. That step is calculated in our DFT code, and is taken to be the same in VASP."}, "notes": ["Charges from +1 to −1 were calculated, in a supercell of 48 atoms whose images lie 10.4 Å apart. There, at one mean-value k-point, away from Γ, VASP relaxed 13 defect structures with PBEsol, and then, with r²SCAN+rVV10, the best at each charge that the defect held. A relaxation stops, often at its first step in the second functional, once it is predicted to gain under 4 meV more in the first or 8 meV in the second, and that gain is counted. One that runs out of steps may have up to 50 meV left. The size correction (after Kumagai and Oba) uses a static permittivity of 11.0 to 18.7 by axis.", "Only the nearest neighbours are listed, so longer bonds may be left out.", "The remaining notes are on the crystal's structure and ground state.", "r²SCAN+rVV10 puts Cu's and Ag's filled d levels too high, so such a compound's gap is typically 0.6 to 1.1 eV too narrow, and can close."], "structure": {"cell": {"a": 7.099, "b": 7.331, "c": 7.322}, "sites": [["Ag", "4g", 0, 0.2983, 0], ["Ca", "2b", 0.5, 0, 0], ["Si", "2c", 0, 0, 0.5], ["Se", "8k", 0.1851, 0.1773, 0.318]], "relaxed_in": "r²SCAN+rVV10", "starting_structure": "a calculated one, made by putting other elements into a structure from the Materials Project or the Crystallography Open Database and relaxing it with the learned potential PET-OMat"}, "values": {"host_band_gap_eV": 0.8, "stable_charges": [1, -1], "transition_levels": [{"charges": "+1/-1", "above_valence_band_eV": 0.23, "below_conduction_band_eV": 0.57}]}, "ground_state": {"method": "r²SCAN+rVV10", "program": "our DFT code", "energy_above_hull_meV_per_atom": 42, "magnetic_order": "none"}, "notes_on_the_results": {"notes": ["VASP then ran HSE06 on three of the defect's structures and on the perfect cell, with the atoms held. Those are the states that were stable in r²SCAN or might become so, and the hybrid hasn't tested any other charge. The valence-band top is the perfect cell's highest level, moved by HSE06's own step from its k-point to the true top, and the gap of 0.8 eV is HSE06's by our DFT code. The step from the perfect cell's highest filled level to the valence-band top is 0.80 eV, by two HSE06 runs in our DFT code on r²SCAN+rVV10's structures: the perfect supercell at its one k-point, and the crystal's own cell on a k-mesh. Having only one k-point shifts that level, usually downwards through the exact exchange, and counting the step from it cancels that error.", "As the Fermi level rises through the gap, the defect's charge goes from +1 to −1. (+1/−1) lies 0.23 eV above the valence-band top and 0.57 eV below the conduction-band bottom. It takes more than one electron at once (negative U), and there the charge 0 lies 0.21 eV higher by a hydrogen-like estimate.", "Counting from the valence-band top, the study from r²SCAN+rVV10's energies, in the same gap, has (+1/−1) at 0.15 eV.", "At a charge of +1, it has 4 Se at 2.23 Å, where Si had 4 Se at 2.28 Å. At a charge of −1, it has 3 Se at 2.29 Å, where Si had 4 Se at 2.28 Å (of which 1 Se is now 3.19 Å away), and one Se atom has moved 1.1 Å away from the defect's site."]}, "run_times": {"this_property": ["Our DFT code, r²SCAN single point, 2 runs (8 atoms): 9 s (4×4×4 k-mesh) and 13 s (192 k-points) on 4 vCPUs (AMD EPYC).", "Our DFT code, r²SCAN single point with band energies, 2 runs (8 atoms, 108 k-points): 13 s (bands at 8 k-points) and 32 s (bands at 102 k-points) on 4 vCPUs (AMD EPYC).", "Our DFT code, HSE06 single point, 2 runs (8 atoms, 96 k-points): 8.1 to 8.9 min each on 16 vCPUs.", "Our DFT code, r²SCAN single point with band energies (8 atoms, 108 k-points, bands at 4 k-points): 13 s on 4 vCPUs (AMD EPYC).", "Our DFT code, r²SCAN DFPT Γ-point phonons, permittivity and Born charges with their ground state (8 atoms, 108 k-points, 500-point k-mesh for the density and further k-points of its own for the field's response): 3.3 min on 4 vCPUs (AMD EPYC 9R45).", "pydefect, finite-size charge corrections, 13 runs: 2 to 3 s each on 4 vCPUs, summing to 29 s.", "Our DFT code, HSE06 single point of the perfect supercell for the step to the valence-band top (48 atoms, 1 k-point): 30 s on 16 vCPUs (Intel Xeon).", "Our DFT code, HSE06 single point with band edges for the step to the valence-band top (8 atoms, 125 k-points): 56 s on 16 vCPUs (Intel Xeon).", "Its runs, timed or not, include those on the perfect crystal, and the semilocal search for the defect's structures."]}}